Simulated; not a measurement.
{"formula": "Sr3Ti2O7", "space_group": "I4/mmm", "property": "core-level shift in X-ray photoemission", "of": {"line": "Ti 2p", "reference": "titanium, in space group 194"}, "method": {"name": "r²SCAN without spin–orbit coupling, with a core electron taken out of one atom in a supercell of 108 atoms, and the valence electrons relaxed (ΔSCF). Our own script subtracts the reference crystal's result", "program": "VASP 6.6.1, with our DFT code and pydefect 0.10.1 for a charged supercell's images", "known_error": "In our tests on 16 lines of oxides with a gap, 11 shifts were 0.4 to 1.5 eV above the measured ones, by 1.1 on average, and the others, which were Ti's and those of the narrow-gap Bi₂O₂Se, were up to 0.8 below them."}, "notes": ["The hole leaves the supercell charged. The screening part includes a correction of +0.38 eV for its periodic images, with the electrons' permittivity of 4.8 to 5.0 that our DFT code gives in r²SCAN.", "Counted from the valence band's top, as the known error's measurements of such crystals are too, a shift tells as much of that top as of the atom's charge. Counted from the Fermi level, as most spectra are, the line would lie higher by up to that top's real distance from the conduction band. The top is r²SCAN's, whose error differs between kinds of state, so a small shift between two crystals with unlike tops may be the functional's.", "A positive shift is a higher binding energy than the reference's. The initial-state part is from the level's depth in the ground state, and the screening part is positive where the hole is screened less well than in the reference. Satellites, vibrations and surfaces are left out.", "The level's depth is from the crystal's own cell, and the screening part from two runs of the supercell with the same settings, with the hole and without. There the hole's atom is a species of its own, and the others may have softer PAW files.", "The reference was calculated at its measured structure.", "The remaining notes are on the crystal's structure and ground state.", "The gap in r²SCAN is typically 20 to 30% too narrow, by our tests."], "structure": {"cell": {"a": 3.902, "c": 20.343}, "sites": [["Sr", "2a", 0, 0, 0], ["Sr", "4e", 0, 0, 0.1843], ["Ti", "4e", 0, 0, 0.4024], ["O", "2b", 0, 0, 0.5], ["O", "4e", 0, 0, 0.3064], ["O", "8g", 0, 0.5, 0.0961]], "relaxed_in": "r²SCAN", "starting_structure": "a measured one from the Crystallography Open Database"}, "values": {"binding_energy_from_the_valence_band_top_eV": 455.31, "binding_energy_shift_eV": 1.51, "initial_state_part_eV": -0.33, "screening_part_eV": 1.84, "counted_from": "the valence band's top", "reference_counted_from": "the Fermi level"}, "ground_state": {"method": "r²SCAN", "program": "our DFT code", "energy_above_hull_meV_per_atom": 0, "magnetic_order": "none"}, "run_times": {"this_property": ["Our DFT code, r²SCAN DFPT permittivity and Born charges with their ground state (12 atoms, 128 k-points, further k-points of its own for the field's response): 9 s on 16 vCPUs (AMD EPYC).", "pydefect, image-charge correction: 2 s on 4 vCPUs (AMD EPYC).", "Its runs, timed or not, include those on its reference."]}}